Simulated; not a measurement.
{"formula": "CuSbS3", "space_group": "R-3", "property": "doping limits", "method": {"name": "r²SCAN+rVV10 supercells of the charged native defects, at one k-point, corrected for their size, and set against HSE06's band edges", "program": "VASP 6.6.1, with our DFT code for the band edges and the permittivity, and pydefect 0.10.1 for the correction", "known_error": "Where two crystals' limits differed by 0.75 eV or more, the one with the lower value had reached the higher measured carrier density in 26 of 26 p-type pairs, mostly against three oxides, and 36 of 47 n-type ones, and in wide gaps the limits can be too hopeful by 0.7 eV or more."}, "notes": ["A limit is the Fermi level at which the first of these native defects costs nothing, and says nothing of whether a dopant dissolves or is shallow.", "The remaining notes are on the crystal's structure and ground state.", "r²SCAN+rVV10 puts Cu's and Ag's filled d levels too high, so such a compound's gap is typically 0.6 to 1.1 eV too narrow, and can close."], "structure": {"cell": {"a": 6.282, "c": 18.16}, "sites": [["Cu", "6c", 0, 0, 0.0752], ["Sb", "6c", 0, 0, 0.3345], ["S", "18f", 0.0033, 0.3522, 0.9168]], "relaxed_in": "r²SCAN+rVV10", "starting_structure": "a calculated one from the Alexandria database"}, "values": {"host_band_gap_eV": 0.87, "p_type_limit_above_valence_band_eV": 0.39, "n_type_limit_below_conduction_band_eV": -0.61, "growth_for_these_limits": "the only one that competing phases leave", "are_only_lower_bounds": true}, "ground_state": {"method": "r²SCAN+rVV10", "program": "our DFT code", "energy_above_hull_meV_per_atom": 38, "magnetic_order": "none"}, "notes_on_the_results": {"notes": ["The limits are from vacancies of Cu, Sb and S; interstitial Cu, Sb and S; the antisites S on Cu, S on Sb, Cu on S, Sb on Cu, Cu on Sb and Sb on S. Net charges are in brackets, with any spin. With its electrons paired, each is taken at its usual charges, or, if it has none, at growing charges of both signs, up to one that is too great for it, and beyond 4 only as far as its ions' full charges lead. Unpaired electrons are tried where one of those states has a level for them. A listed state needn't be the defect's stable one anywhere in the gap, and at a high charge may include carriers that the host traps beside it. The supercell has 60 atoms, and its images lie 11.3 Å apart. There, at one mean-value k-point, away from Γ, VASP relaxed 49 defect structures with PBEsol, and then, with r²SCAN+rVV10, each defect's best at each charge that it held. A relaxation stops, often at its first step in the second functional, once it is predicted to gain under 4 meV more in the first or 8 meV in the second, and that gain is counted. One that runs out of steps may have up to 50 meV left. The size correction (after Kumagai and Oba) uses a static permittivity of 7.3 to 18.4 by axis, from our DFT code's perturbation theory with r²SCAN. That functional gives this crystal a direct gap of only 0.34 eV, so the permittivity is a rough one, from a coarse k-mesh that avoids the points of high symmetry.", "Aligned by the mean electrostatic potential, HSE06's valence-band top lies 0.46 eV below r²SCAN+rVV10's, and its conduction-band bottom 0.11 eV above r²SCAN+rVV10's, whose gap is 0.30 eV with the supercell's settings. These values leave out spin–orbit coupling, which narrows the ground state's gap by 0.02 eV. The chemical potentials are bounded by the crystal's competing phases, calculated in our DFT code with r²SCAN+rVV10 at 0 K. Any lower form of its own formula is ignored. These energies put the crystal 38 meV per atom above its competing phases of other formulas, so it is taken as level with them, which narrows the chemical potentials' range or fixes them.", "p-type limit: 0.39 eV, counted from the valence-band top into the gap. With the Fermi level there, interstitial Cu (+) costs nothing. This is with chemical potentials, counted from the elements at 0 K, of −0.59 eV for Cu, −0.76 eV for Sb and −0.03 eV for S, in equilibrium with solid CuS₂ from the Materials Project, solid Sb₂S₃ from the Materials Project and solid Cu₉Sb₄S₁₂ (structure by analogy). The limit depends on how stable solid Cu₉Sb₄S₁₂ really is, for which only a predicted structure was used.", "In that growth, with the Fermi level at the valence-band top, the formation energies, in the order in which the donors would pin it, are −0.39 eV for interstitial Cu (+), −0.56 eV for Sb on Cu (2+), −0.51 eV for interstitial Sb (3+), −0.07 eV for interstitial Sb (2+, spin 1/2), 0.25 eV for S on Cu (+), 0.61 eV for the S vacancy (2+), 1.06 eV for the S vacancy (+, spin 1/2) and 1.79 eV for Cu on S (+). Interstitial Cu (+) has 4 S at 2.15 to 2.43 Å and 1 Cu at 2.54 Å.", "n-type limit: −0.61 eV, counted from the conduction-band bottom into the gap, and so inside the band. Only with the Fermi level there would the Cu vacancy (−) cost nothing. This is in the same growth. The limit depends on how stable solid Cu₉Sb₄S₁₂ really is, for which only a predicted structure was used.", "In that growth, with the Fermi level at the conduction-band bottom, the formation energies, in the order in which the acceptors would pin it, are 0.61 eV for the Cu vacancy (−), 2.13 eV for the S vacancy (2−), 1.75 eV for the S vacancy (−, spin 1/2), 2.61 eV for Sb on S (−), 2.89 eV for Cu on S (−) and 3.81 eV for the Sb vacancy (−, spin 2). Where a defect costs more at a greater charge, by these energies it never takes that charge with the Fermi level in the gap. Around the Cu vacancy (−), its 3 nearest S (at first 2.21 Å away) move by under 0.05 Å on average.", "Interstitial Sb (5+), interstitial Sb (4+), S on Cu (3+), S on Cu (2+), S on Sb (+), Cu on S (3+), Cu on S (2+), Sb on Cu (4+) and Sb on Cu (3+) are left out, since each doesn't hold that charge here, and takes electrons from the valence band or from distant atoms. The Sb vacancy (5−), the Sb vacancy (3−), the Sb vacancy (4−), the Sb vacancy (2−), interstitial S (2−), interstitial S (−), Cu on S (3−), Cu on S (2−), Cu on Sb (4−), Cu on Sb (2−), Cu on Sb (3−) and Cu on Sb (−) are left out, since each doesn't hold that charge here, and gives electrons to the conduction band or to distant atoms. Whether a defect holds a charge was tested only in PBEsol or r²SCAN, so a state that is left out might be held with the Fermi level between r²SCAN's band edge and HSE06's. Both limits lie beyond r²SCAN's own band edges, so such a state could pin the Fermi level sooner. A hole or an electron in a wide orbital that is made of a band's own states is taken to move with that band's edge from r²SCAN to HSE06. The formation energies above include that change, which is 0.11 eV for interstitial Sb (2+, spin 1/2), 0.22 eV for the S vacancy (2−), 0.11 eV for the S vacancy (−, spin 1/2), 0.22 eV for Cu on S (−) and 0.22 eV for Sb on S (−).", "A separate study of interstitial Cu found a state at a charge of −1 that isn't counted here. In the same growth it would put the n-type limit at −0.38 eV, so the one that is given may be too hopeful."]}, "run_times": {"this_property": ["Our DFT code, r²SCAN single point, 2 runs (10 atoms): 8 s (4×4×4 k-mesh) and 12 s (200 k-points) on 4 vCPUs (AMD EPYC).", "Our DFT code, r²SCAN single point with band energies (10 atoms, 100 k-points, bands at 112 k-points): 9 s on 16 vCPUs (AMD EPYC).", "Our DFT code, r²SCAN single point with band energies (10 atoms, 100 k-points, bands at 13 k-points): 15 s on 4 vCPUs (AMD EPYC).", "Our DFT code, HSE06 single point with band energies (10 atoms, 81 k-points, bands at 2 k-points): 77 s on 16 vCPUs (AMD EPYC).", "Our DFT code, HSE06 single point (10 atoms, 81 k-points): 57 s on 16 vCPUs (AMD EPYC).", "Our DFT code, r²SCAN single point with band energies (10 atoms, 98 k-points, bands at 4 k-points): 6 s on 4 vCPUs (AMD EPYC).", "Our DFT code, r²SCAN DFPT permittivity and Born charges with their ground state (10 atoms, 50 k-points): 2.4 min on 16 vCPUs (AMD EPYC).", "Our DFT code, r²SCAN DFPT Γ-point phonons with their ground state (10 atoms, 50 k-points): 8.3 min on 16 vCPUs (AMD EPYC).", "pydefect, finite-size charge corrections, 65 runs: 2 to 3 s each on 4 vCPUs, summing to 2.5 min.", "Its runs, timed or not, include those on the perfect crystal, and any on an element, but not those behind its hull of competing phases."]}}